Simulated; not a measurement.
{"series": "Exchange of NMe2 in SiH3(NMe2) with a co-reactant, in the gas", "what_changes": "the co-reactant", "about": "These values are gathered from the members' own records, and the series may have further members that aren't given here. A pair of members is compared in the methods that have both. The methods disagree on it if two put it in opposite orders, each by more than any stated margin, and it's otherwise too close to tell if one is within that margin. Signs are counted likewise. A percentage is null where the mean size is within the margin. Agreement between methods doesn't show that they're right.", "quantities": [{"quantity": "the reaction's enthalpy at 298 K, in kJ/mol", "methods_and_checks": ["Single points, in Gaussian bases, on PBE0-D3(BJ) structures, with shared vibrational and spin–orbit terms. CCSD(T) is in a triple-zeta basis, with MP2's correction to quadruple zeta. A member may never have been made. The check that follows covers only the members that are marked as within it. On 30 measured exchange enthalpies (nearly all the mean, per ligand, of replacing all of a centre's halides, methyls or hydrides with HF or water), ωB97M-V is off by a mean of 5 kJ/mol (11%), and passes the marks that were set beforehand."], "members": [{"member": "HF, which leaves F on the centre and gives H–NMe2", "ωB97M-V": -76.4, "PBE0-D3(BJ)": -70.4, "r²SCAN-D4": -79.3, "ωB97M(2)": -75.9, "CCSD(T)": -76.6}, {"member": "NH3, which leaves NH2 on the centre and gives H–NMe2", "ωB97M-V": 3.6, "PBE0-D3(BJ)": 4.2, "r²SCAN-D4": 3.4, "ωB97M(2)": 4.4, "CCSD(T)": 4.6}, {"member": "H2O, which leaves OH on the centre and gives H–NMe2", "ωB97M-V": -34.4, "PBE0-D3(BJ)": -31.1, "r²SCAN-D4": -36.7, "ωB97M(2)": -34.2, "CCSD(T)": -34.5}], "agreement": {"margin": 4.0, "all methods": {"on_each_member's_sign": {"agree": 2, "disagree": 0, "too_close_to_tell": 1}, "on_each_pair's_order": {"agree": 3, "disagree": 0}}, "PBE0-D3(BJ) against ωB97M-V": {"on_each_member's_sign": {"agree": 2, "disagree": 0, "too_close_to_tell": 1}, "on_each_pair's_order": {"agree": 3, "disagree": 0}, "mean_difference": 3.3, "mean_absolute_difference_as_percent_of_the_mean_size": 8.7, "mean_absolute_difference_in_changes_between_members_as_percent_of_their_mean_size": 6.8}, "r²SCAN-D4 against ωB97M-V": {"on_each_member's_sign": {"agree": 2, "disagree": 0, "too_close_to_tell": 1}, "on_each_pair's_order": {"agree": 3, "disagree": 0}, "mean_difference": -1.8, "mean_absolute_difference_as_percent_of_the_mean_size": 4.7, "mean_absolute_difference_in_changes_between_members_as_percent_of_their_mean_size": 3.4}, "ωB97M(2) against ωB97M-V": {"on_each_member's_sign": {"agree": 2, "disagree": 0, "too_close_to_tell": 1}, "on_each_pair's_order": {"agree": 3, "disagree": 0}, "mean_difference": 0.5, "mean_absolute_difference_as_percent_of_the_mean_size": 1.3, "mean_absolute_difference_in_changes_between_members_as_percent_of_their_mean_size": 0.8}, "CCSD(T) against ωB97M-V": {"on_each_member's_sign": {"agree": 2, "disagree": 0, "too_close_to_tell": 1}, "on_each_pair's_order": {"agree": 3, "disagree": 0}, "mean_difference": 0.233, "mean_absolute_difference_as_percent_of_the_mean_size": 1.1, "mean_absolute_difference_in_changes_between_members_as_percent_of_their_mean_size": 1.5}}}, {"quantity": "the saddle point's enthalpy over the separate reactants at 298 K, in kJ/mol", "methods_and_checks": ["Single points, in Gaussian bases, on PBE0-D3(BJ) structures, with shared vibrational and spin–orbit terms. CCSD(T) is in a triple-zeta basis, with MP2's correction to quadruple zeta. A member may never have been made. The check that follows covers only the members that are marked as within it. A check on 9 measured activation energies (of β-hydride elimination from alkyls of B, Al and Ga, and of the decay of SiH4, Si2H6 and GeH4) missed its marks, as only 5 gave a saddle in PBE0. With ωB97M-V added for such saddles, 9 of the same cases give one, and ωB97M-V is off by a mean of 10 kJ/mol (6.3%), and most on Si2H6, whose saddle lies under its products. Its changes between like molecules are 83% off, and too few are clear for a verdict. Any complex of the two reactants isn't calculated here. Where a Lewis acid meets a base such as NH3 or H2O, the barrier from their complex can be higher by 100 kJ/mol or more."], "members": [{"member": "HF, which leaves F on the centre and gives H–NMe2", "ωB97M-V": 2.8, "PBE0-D3(BJ)": 0.0, "r²SCAN-D4": -7.4, "ωB97M(2)": 4.9, "CCSD(T)": 10.5}, {"member": "NH3, which leaves NH2 on the centre and gives H–NMe2", "ωB97M-V": 106.1, "PBE0-D3(BJ)": 92.1, "r²SCAN-D4": 91.2, "ωB97M(2)": 108.6, "CCSD(T)": 108.8}, {"member": "H2O, which leaves OH on the centre and gives H–NMe2", "ωB97M-V": 62.1, "PBE0-D3(BJ)": 54.5, "r²SCAN-D4": 49.4, "ωB97M(2)": 64.5, "CCSD(T)": 66.5}], "agreement": {"margin": 4.0, "all methods": {"on_each_member's_sign": {"agree": 2, "disagree": 1}, "on_each_pair's_order": {"agree": 3, "disagree": 0}}, "PBE0-D3(BJ) against ωB97M-V": {"on_each_member's_sign": {"agree": 2, "disagree": 0, "too_close_to_tell": 1}, "on_each_pair's_order": {"agree": 3, "disagree": 0}, "mean_difference": -8.13, "mean_absolute_difference_as_percent_of_the_mean_size": 14.3, "mean_absolute_difference_in_changes_between_members_as_percent_of_their_mean_size": 10.8}, "r²SCAN-D4 against ωB97M-V": {"on_each_member's_sign": {"agree": 2, "disagree": 0, "too_close_to_tell": 1}, "on_each_pair's_order": {"agree": 3, "disagree": 0}, "mean_difference": -12.6, "mean_absolute_difference_as_percent_of_the_mean_size": 22.1, "mean_absolute_difference_in_changes_between_members_as_percent_of_their_mean_size": 4.5}, "ωB97M(2) against ωB97M-V": {"on_each_member's_sign": {"agree": 2, "disagree": 0, "too_close_to_tell": 1}, "on_each_pair's_order": {"agree": 3, "disagree": 0}, "mean_difference": 2.33, "mean_absolute_difference_as_percent_of_the_mean_size": 4.1, "mean_absolute_difference_in_changes_between_members_as_percent_of_their_mean_size": 0.4}, "CCSD(T) against ωB97M-V": {"on_each_member's_sign": {"agree": 2, "disagree": 0, "too_close_to_tell": 1}, "on_each_pair's_order": {"agree": 3, "disagree": 0}, "mean_difference": 4.93, "mean_absolute_difference_as_percent_of_the_mean_size": 8.7, "mean_absolute_difference_in_changes_between_members_as_percent_of_their_mean_size": 4.8}}}]}